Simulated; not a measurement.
{"formula": "Zr3TcZn2", "space_group": "P4/mmm", "property": "Bader charges", "method": {"name": "r²SCAN, with Bader's analysis of the density", "program": "our DFT code", "known_error": "In our tests on over 100 crystals, our DFT code's and VASP's mean charges of an element differed by 0.01 e in the median, and by about 0.3 e at most, in perchlorates, where our DFT code's match a calculation with all the electrons."}, "notes": ["Sites are numbered by element in the order of the structure's list, and are given only where an element's atoms differ by 0.05 e or more.", "A Bader charge is not an oxidation state: in a salt it's usually smaller, and in an alloy it also counts how the atoms share the space.", "Our own script averages the atoms' charges, and gives any maximum of the density on a bond between two like atoms of a non-metal or metalloid to those atoms.", "Electrons between the atoms, as in an electride, count as an atom's unless the density has a maximum there."], "values": {"mean_charges_e": {"Zr": 1.24, "Tc": -1.58, "Zn": -1.07}, "charges_of_unlike_sites_e": {"Zr1": 1.12, "Zr2": 1.3}, "mean_basin_volumes_Å3": {"Zr": 15.6, "Tc": 22.8, "Zn": 19.9}}, "structure": {"cell": {"a": 3.337, "c": 9.806}, "sites": [["Zr", "1a", 0, 0, 0], ["Zr", "2g", 0, 0, 0.3411], ["Tc", "1d", 0.5, 0.5, 0.5], ["Zn", "2h", 0.5, 0.5, 0.169]], "relaxed_in": "r²SCAN", "starting_structure": "a calculated one from the Open Quantum Materials Database"}, "ground_state": {"method": "r²SCAN", "program": "our DFT code", "energy_above_hull_meV_per_atom": 0, "magnetic_order": "none"}, "run_times": {"this_property": ["Our DFT code, r²SCAN single point with Bader charges (6 atoms, 864 k-points): 9 s on 4 vCPUs (AMD EPYC)."]}}